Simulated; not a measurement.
{"formula": "SrAu2ZnGa2", "space_group": "P-3m1", "property": "relaxed structure and formation energy", "method": {"name": "r²SCAN", "program": "our DFT code", "known_error": "On alloys and other crystals with few anions or none in our tests, it missed measured formation enthalpies by 0.05 eV per atom and volumes by 1.5% on average. Its competing phases and elements may have used any of our builds. Put on one zero, their energies agreed within 0.13 meV per atom in nine of ten, but about one magnetic run in fifty ended in another state."}, "notes": ["A learned potential took the relaxation's first steps, and DFT finished it. No distortion of lower symmetry was looked for, except any that an order of spins or orbitals brings, so the crystal may be unstable against one.", "The values with spin–orbit coupling rest on a further run, with no atom moved. All the others leave it out. In our tests on six compounds, our DFT code and VASP differed by 0.01 eV per atom on average in the coupling's effect on the formation energy.", "The hull is built from a list of measured and predicted phases of these elements, in the same method. Most of those were relaxed by a learned potential and then loosely by DFT, which in a few left the potential's cell as it was.", "In our tests the cohesive energies of 22 transition metals missed by 0.4 eV per atom on average, and a compound carries its elements' errors in proportion.", "The states at the Fermi level are averaged over about 0.1 eV.", "The formation energy is relative to fcc Sr (ferromagnetic in r²SCAN, unlike the real metal; the moments lower that metal by about 8 meV per Sr atom), fcc Au, hcp Zn and α-Ga.", "Our list of phases has no other structure of this formula, so none was compared."], "values": {"formation_energy_eV_per_atom": -0.494, "energy_above_hull_meV_per_atom": 62, "cohesive_energy_eV_per_atom": 3.13, "band_gap_eV": 0.0, "states_at_fermi_level_per_eV_per_atom": 0.31, "unenhanced_sommerfeld_coefficient_mJ_per_K2_per_mol_of_atoms": 0.73, "density_g_per_cm3": 9.17, "volume_Å3_per_atom": 20.72, "magnetic_order": "none", "formation_energy_with_spin_orbit_eV_per_atom": -0.508, "band_gap_with_spin_orbit_eV": 0.0, "states_at_fermi_level_with_spin_orbit_per_eV_per_atom": 0.31, "dimensions_of_bonding": 3, "is_polar": false, "nearest_neighbours_Å": {"Au–Ga": 2.55, "Au–Zn": 2.86, "Sr–Ga": 3.36}, "neighbours": {"Sr": "6 Ga at 3.36 Å, 6 Au at 3.49 Å and 2 Zn at 3.70 Å", "Au": "4 Ga (3 at 2.55 and 1 at 2.81 Å), 3 Zn at 2.86 Å and 3 Sr at 3.49 Å", "Zn": "6 Au at 2.86 Å, 6 Ga at 2.95 Å and 2 Sr at 3.70 Å", "Ga": "4 Au (3 at 2.55 and 1 at 2.81 Å), 3 Zn at 2.95 Å and 3 Sr at 3.36 Å"}, "shortest_distances_of_other_pairs_Å": {"Au–Au": 3.65, "Ga–Ga": 3.94}, "lowest_mixture_of_other_formulas": [{"formula": "SrAu2Ga2", "space_group": "P4/nmm", "share_of_atoms": 0.556, "formation_energy_eV_per_atom": -0.64, "structure_is_from": "the Materials Project"}, {"formula": "SrAu4Zn9", "space_group": "I4/mcm", "share_of_atoms": 0.259, "formation_energy_eV_per_atom": -0.346, "structure_is_by_analogy": true}, {"formula": "SrAuGa3", "space_group": "Cmcm", "share_of_atoms": 0.185, "formation_energy_eV_per_atom": -0.593, "structure_is_by_analogy": true}], "energy_above_that_mixture_meV_per_atom": 62}, "structure": {"cell": {"a": 4.404, "c": 7.401}, "sites": [["Sr", "1a", 0, 0, 0], ["Au", "2d", "1/3", "2/3", 0.3231], ["Zn", "1b", 0, 0, 0.5], ["Ga", "2d", "1/3", "2/3", 0.7034]], "relaxed_in": "r²SCAN", "before_relaxation": {"source": "a calculated one from the Alexandria database", "space_group": "P-3m1", "cell": {"a": 4.481, "c": 7.344}, "sites": [["Sr", "1a", 0, 0, 0], ["Au", "2d", "1/3", "2/3", 0.3157], ["Zn", "1b", 0, 0, 0.5], ["Ga", "2d", "1/3", "2/3", 0.7046]]}}, "notes_on_the_results": {"notes": ["No lower state came from starting with parallel spins."]}, "run_times": {"relaxation_and_ground_state": ["The learned potential PET-MAD, first guess at the structure, which DFT may not use (6 atoms): 12 s on 4 vCPUs (AMD EPYC).", "Our DFT code, r²SCAN single point, 5 runs (6 atoms): from 8 s (100 k-points, spin-polarised) to 18 s (847 k-points) on 4 vCPUs (AMD EPYC), summing to 56 s.", "Our DFT code, r²SCAN relaxation (6 atoms, 375 k-points, 5 steps): 16 s on 4 vCPUs (AMD EPYC).", "Our DFT code, r²SCAN relaxation (6 atoms, 847 k-points, 4 steps): 9 s on 16 vCPUs (AMD EPYC).", "Our DFT code, r²SCAN single point with band energies (6 atoms, 450 k-points, bands at 237 k-points): 28 s on 4 vCPUs (AMD EPYC).", "Our DFT code, r²SCAN single point with density of states (6 atoms, 196 k-points, 1,568-point k-mesh for the density of states): 15 s on 4 vCPUs (AMD EPYC).", "Our DFT code, r²SCAN+SOC single point with density of states (6 atoms, 196 k-points, 1,568-point k-mesh for the density of states): 16 s on 16 vCPUs (AMD EPYC).", "Together these used 15 vCPU-minutes."]}}